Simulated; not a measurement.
{"formula": "CrNi15Sn4", "space_group": "P4/mmm", "property": "relaxed structure and formation energy", "method": {"name": "r²SCAN", "program": "dft", "known_error": "On magnetic metals in our tests, it missed measured formation enthalpies by 0.08 eV per atom and volumes by 2% on average. Its competing phases and elements may have used any of our builds. Put on one zero, their energies agreed within 0.13 meV per atom in nine of ten, but about one magnetic run in fifty ended in another state."}, "notes": ["A learned potential took the relaxation's first steps, and DFT finished it. No distortion of lower symmetry was looked for, except any that an order of spins or orbitals brings, so the crystal may be unstable against one.", "The values with spin–orbit coupling rest on a further run, with no atom moved and the spins started along c. All the others leave it out.", "The hull is built from a list of measured and predicted phases of these elements, in the same method. Most of those were relaxed by a learned potential and then loosely by DFT, which in a few left the potential's cell as it was.", "In our tests the cohesive energies of 22 transition metals missed by 0.4 eV per atom on average, and a compound carries its elements' errors in proportion.", "The states at the Fermi level are averaged over about 0.1 eV.", "A label such as Ni1 counts that element's sites, in the structure's order.", "Our list of phases has no other structure of this formula, so none was compared.", "r²SCAN puts the magnetic metals Cr, Fe and Co too low in energy beside many of their compounds, so one that has been made can seem unstable, most of all where that element is among its competing phases. In our tests, the formation energies of CoSb, Co₂P, Zr₂Co, HfCo₂, FeGe, FeSi and Cr₃Si lay about 0.1 to 0.2 eV per atom above measured ones, but those of Pt's alloys with Cr or Fe (CrPt₃, FePt, FePt₃ and Fe₃Pt) lay about as far below. r²SCAN puts grey tin, the reference for Sn, about 0.1 eV per atom too far below white tin, the metal (against the real difference in Mehl et al., arXiv:2010.07168). So a metal's formation energy can be about 0.1 eV too high for each Sn atom, as our fit to measured intermetallics also finds, with a wide scatter. That changes its energy above the hull only where elemental Sn is a competing phase.", "r²SCAN can give a metal moments that are too large, or that the real one lacks, and can choose the wrong order."], "caution": "Some of these results are doubtful; see the notes after them.", "values": {"formation_energy_eV_per_atom": -0.09, "energy_above_hull_meV_per_atom": 18, "cohesive_energy_eV_per_atom": 4.41, "band_gap_eV": 0.0, "states_at_fermi_level_per_eV_per_atom": 0.57, "unenhanced_sommerfeld_coefficient_mJ_per_K2_per_mol_of_atoms": 1.35, "density_g_per_cm3": 9.56, "volume_Å3_per_atom": 12.22, "magnetic_order": "ferromagnetic", "kind_of_order_is_decided_in_this_method": false, "net_moment_μB_per_formula_unit": 1.6, "formation_energy_with_spin_orbit_eV_per_atom": -0.089, "band_gap_with_spin_orbit_eV": 0.0, "states_at_fermi_level_with_spin_orbit_per_eV_per_atom": 0.58, "dimensions_of_bonding": 3, "is_polar": false, "nearest_neighbours_Å": {"Cr–Ni": 2.47, "Ni–Ni": 2.47, "Ni–Sn": 2.59}, "neighbours": {"Cr": "12 Ni (8 at 2.47 and 4 at 2.59 Å) [cuboctahedron]", "Ni1": "8 Ni at 2.47 Å and 4 Cr at 2.59 Å [cuboctahedron]", "Ni2, Ni3, Ni4 and Ni6": "8 Ni at 2.59 to 2.62 Å and 4 Sn at 2.59 to 2.61 Å [cuboctahedron]", "Ni5": "2 Cr at 2.47 Å, 8 Ni (2 at 2.47, 4 at 2.59 and 2 at 2.62 Å) and 2 Sn at 2.62 Å [cuboctahedron]", "Sn1 and Sn2": "12 Ni at 2.59 to 2.62 Å [cuboctahedron]"}, "shortest_distances_of_other_pairs_Å": {"Cr–Sn": 3.53, "Cr–Cr": 3.67, "Sn–Sn": 3.67}, "lowest_mixture_of_other_formulas": [{"formula": "Ni3Sn2", "space_group": "Pnma", "share_of_atoms": 0.5, "formation_energy_eV_per_atom": -0.215, "structure_is_from": "the Materials Project"}, {"formula": "Ni", "share_of_atoms": 0.45}, {"formula": "Cr", "share_of_atoms": 0.05}], "energy_above_that_mixture_meV_per_atom": 18}, "structure": {"cell": {"a": 3.666, "c": 18.184}, "sites": [["Cr", "1a", 0, 0, 0], ["Ni", "1c", 0.5, 0.5, 0], ["Ni", "2e", 0, 0.5, 0.5], ["Ni", "2h", 0.5, 0.5, 0.194], ["Ni", "2h", 0.5, 0.5, 0.3977], ["Ni", "4i", 0, 0.5, 0.0913], ["Ni", "4i", 0, 0.5, 0.2958], ["Sn", "2g", 0, 0, 0.1943], ["Sn", "2g", 0, 0, 0.3982]], "relaxed_in": "r²SCAN", "before_relaxation": {"source": "a calculated one from the Alexandria database", "space_group": "P4/mmm", "cell": {"a": 3.706, "c": 18.372}, "sites": [["Cr", "1a", 0, 0, 0], ["Ni", "1c", 0.5, 0.5, 0], ["Ni", "2e", 0, 0.5, 0.5], ["Ni", "2h", 0.5, 0.5, 0.1932], ["Ni", "2h", 0.5, 0.5, 0.3976], ["Ni", "4i", 0, 0.5, 0.09], ["Ni", "4i", 0, 0.5, 0.2956], ["Sn", "2g", 0, 0, 0.194], ["Sn", "2g", 0, 0, 0.3981]]}}, "notes_on_the_results": {"notes": ["The formation energy is relative to antiferromagnetic bcc Cr, ferromagnetic fcc Ni and grey Sn.", "The relaxed crystal is itself among the listed phases, one from Alexandria.", "The magnetic order is undecided, since the lowest states are too close to rank with confidence."]}, "run_times": {"relaxation_and_ground_state": ["The learned potential PET-OMat, first guess at the structure, which DFT may not use (20 atoms): 8 s on 4 vCPUs (AMD EPYC).", "r²SCAN single point, 2 runs (20 atoms): 26 s (256 k-points, light settings) and 40 s (36 k-points, spin-polarised) on 4 vCPUs (Intel Xeon).", "r²SCAN single point, 9 runs (spin-polarised): from 26 s (20 atoms, 256 k-points, light settings) to 2.4 min (40 atoms, 450 k-points) on 16 vCPUs, summing to 8.9 min.", "r²SCAN relaxation (20 atoms, 144 k-points, spin-polarised, 5 steps): 21 s on 16 vCPUs (AMD EPYC).", "r²SCAN single point with band energies (20 atoms, 900 k-points, bands at 124 k-points, spin-polarised): 78 s on 16 vCPUs (AMD EPYC).", "r²SCAN single point with density of states (20 atoms, 98 k-points, 784-point k-mesh for the density of states, spin-polarised): 20 s on 16 vCPUs (AMD EPYC).", "r²SCAN+SOC single point with density of states (20 atoms, 98 k-points, 784-point k-mesh for the density of states): 77 s on 16 vCPUs (AMD EPYC).", "Together these used 3.3 vCPU-hours."]}}